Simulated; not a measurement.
{"formula": "Hf3CrCo8", "space_group": "R3m", "property": "magnetocrystalline anisotropy and orbital moments", "method": {"name": "r²SCAN with spin–orbit coupling, in the projected form, by second variation, summed by tetrahedra, without the spins' canting", "program": "dft", "known_error": "On 20 ferromagnetic metals in our tests, given their measured structures and orders, it had the measured easy direction for 16 and the anisotropy constant within a factor of two for 10, but another order can reverse its sign. r²SCAN has no unique form for spins that can tilt. On 60 random magnets with small cells, in the DFT code but with smearing, older PAW data and coarser k-meshes, the spin–orbit part in its multicollinear form, which we trust less, differed from the projected form's by a median of 21%, and had the other sign for 6."}, "notes": ["The anisotropy field is 2K/M, the magnetic hardness is √(K/μ₀M²), and the bound on the energy product is for a coercivity as large as that field.", "With so heavy an element, second variation can be a third off a self-consistent result.", "The anisotropy is for 0 K, and includes the dipolar energy. We haven't tested the orbital moments against measurements.", "An element's sites are numbered as they come in the structure.", "The remaining notes are on the crystal's structure and ground state.", "r²SCAN puts the magnetic metals Cr, Fe and Co too low in energy beside many of their compounds, so one that has been made can seem unstable, most of all where that element is among its competing phases.", "r²SCAN can give a metal moments that are too large, or that the real one lacks, and can choose the wrong order."], "values": {"anisotropy_constant_MJ_per_m3": 1.49, "anisotropy_energy_meV_per_magnetic_atom": 0.17, "easy_axis": "c", "direction_is_clear_of_the_k_point_error": true, "anisotropy_field_T": 3.8, "magnetic_hardness_parameter": 1.4, "bound_on_the_energy_product_kJ_per_m3": 191, "spin_magnetisation_T": 0.98, "orbital_moments_μB": {"spins along c": {"Hf1": -0.01, "Hf2": -0.032, "Hf3": -0.041, "Cr": -0.032, "Co1": 0.109, "Co2": 0.122, "Co3": 0.079, "Co4": 0.081}, "spins along a": {"Hf1": -0.029, "Hf2": -0.035, "Hf3": -0.031, "Cr": -0.031, "Co1": 0.079, "Co2": 0.081, "Co3": 0.093, "Co4": 0.09}}}, "structure": {"cell": {"a": 4.828, "c": 23.691}, "sites": [["Hf", "3a", 0, 0, 0], ["Hf", "3a", 0, 0, 0.1289], ["Hf", "3a", 0, 0, 0.5117], ["Cr", "3a", 0, 0, 0.6322], ["Co", "3a", 0, 0, 0.3173], ["Co", "3a", 0, 0, 0.817], ["Co", "9b", 0.1668, 0.8332, 0.4007], ["Co", "9b", 0.1667, 0.8333, 0.9007]], "relaxed_in": "r²SCAN", "starting_structure": "a calculated one from the Alexandria database"}, "ground_state": {"method": "r²SCAN", "program": "dft", "energy_above_hull_meV_per_atom": 31, "magnetic_order": "ferromagnetic"}, "notes_on_the_results": {"notes": ["Spin–orbit coupling is added to the collinear state by second variation. In r²SCAN the spin moments within atomic spheres are Hf1 −0.23, Hf2 −0.32, Hf3 −0.26, Cr 3.25, Co1 1.72, Co2 1.46, Co3 1.51, Co4 1.54 μB. The magnetic atoms are taken to be those of Cr, Co1, Co2, Co3 and Co4.", "The easy axis is c. Spins at right angles to it, along a, cost 0.165 meV per magnetic atom more, so K = 1.49 MJ/m³, to within about 0.04 from the k-points and how they are summed.", "In meV per magnetic atom, the energy along a less that along c is made of +0.158 from spin–orbit coupling in second variation with smearing, +0.010 from removing the smearing and −0.003 from the dipolar fields between the atoms (without a sample's shape). Half the change in each element's spin–orbit energy is Hf +0.131, Cr −0.002, Co +0.025. That splits what two elements cause together equally between them, and would add up to the first part if second order were exact.", "Orbital moments are means over a site's atoms, projected on orthogonalised (Löwdin) atomic orbitals, in second variation, and positive where parallel to the atom's spin.", "The dipolar part is summed over the spin density of the run without spin–orbit coupling. It leaves out each atom's field on itself, taking an atom to be all the points that lie nearest to it.", "In its projected form, r²SCAN sees the spin density only along the direction that is being tested, so a tilt of the spins away from that direction has no exchange field. Symmetry lets the spins cant when they lie along some of these directions. The projected form leaves out the energy of that canting, which can exceed the whole anisotropy, and reverse its sign.", "The finest k-mesh has 6,912 points. The directions' energies are summed on it by tetrahedra, which have no smearing but converge more slowly with the k-mesh. The density, the spin and orbital moments and the elements' shares have a Gaussian smearing of 0.1 eV. The PAW data and the cutoff, of 561 eV, are the defaults of the DFT code."]}, "run_times": {"this_property": ["r²SCAN single point (12 atoms, 256 k-points, spin-polarised): 1.8 min on 8 vCPUs (Intel Xeon).", "NumPy and SciPy, dipolar sum over the spin density: 12 s on 8 vCPUs (Intel Xeon).", "r²SCAN single point with force-theorem magnetic anisotropy, continued from the converged state, 2 runs (12 atoms, 256 k-points, spin-polarised): 5.8 min (2,048-point k-mesh for the non-self-consistent bands) and 11 min (6,912-point k-mesh for the non-self-consistent bands) on 8 vCPUs (Intel Xeon).", "Together these used 2.5 vCPU-hours."]}}